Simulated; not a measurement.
{"formula": "C8H18F6O6P2S2", "space_group": "R-3m", "property": "spin–orbit splittings at the band edges", "method": {"name": "r²SCAN with spin–orbit coupling", "program": "dft", "known_error": "In our tests on 11 semiconductors with no atom heavier than tellurium, r²SCAN's split-off energies were typically 5% under the measured ones (in Carrier and Wei, arXiv:cond-mat/0403409), while its gaps are usually too narrow, and its spin splittings have had only one test against measurement (Sakano et al., arXiv:1205.3005)."}, "notes": ["The bands, and so the gap, were made self-consistent with spin–orbit coupling, with no atom moved.", "The crystal has an inversion, which with time reversal keeps every level twofold, so no band's spins are split.", "Coordinates of k are in the reciprocal axes of the conventional cell.", "The remaining notes are on the crystal's structure and ground state.", "In a crystal of molecules, the gap in r²SCAN+rVV10 was typically 35 to 45% narrower than by G₀W₀ in our tests."], "structure": {"cell": {"a": 9.056, "c": 17.493}, "sites": [["C", "6c", 0, 0, 0.104], ["C", "18h", 0.1086, 0.8914, 0.5923], ["H", "18h", 0.1094, 0.8906, 0.6548], ["H", "36i", 0.0401, 0.2793, 0.5712], ["P", "6c", 0, 0, 0.437], ["O", "18h", 0.0901, 0.9099, 0.2285], ["S", "6c", 0, 0, 0.2092], ["F", "18h", 0.0798, 0.9202, 0.9233]], "relaxed_in": "r²SCAN+rVV10", "starting_structure": "a measured one from the Crystallography Open Database"}, "values": {"r²SCAN_gap_without_the_coupling_eV": 5.61, "r²SCAN_gap_with_the_coupling_eV": 5.61, "valence_top_at": "zone-boundary point k = (0, 0, 1.5)", "conduction_bottom_at": "zone-boundary point k = (0.5, 0, 0.5)", "valence_spin_splitting_meV": 0, "valence_spin_splitting_coefficient_α_eV_Å": 0, "conduction_spin_splitting_meV": 0, "conduction_spin_splitting_coefficient_α_eV_Å": 0}, "ground_state": {"method": "r²SCAN+rVV10", "program": "dft", "energy_above_hull_meV_per_atom": 279, "magnetic_order": "none"}, "notes_on_the_results": {"notes": ["Without the coupling, the conduction edge at the zone-boundary point k = (0.5, 0, 0.5) has three levels within 233 meV. With it, the second pair of levels there lies 124 meV higher than the first, and the third 234 meV higher. The closest fit to one threefold level has a split-off energy of 18 meV. That doesn't count as a value, since unrelated levels can fit so small an energy by chance.", "Without the coupling, the valence edge isn't a threefold level that lies clear of the other bands, so it gets no split-off energy.", "The remaining notes are on the crystal's structure and ground state.", "Its volume ends 5% smaller than in the measured structure from which it began. The calculation leaves out thermal and zero-point expansion."]}, "run_times": {"this_property": ["r²SCAN single point (42 atoms, 3×3×3 k-mesh): 8 s on 4 vCPUs (AMD EPYC).", "r²SCAN single point (42 atoms, 5×5×5 k-mesh): 8 s on 16 vCPUs (AMD EPYC).", "r²SCAN single point with band energies, 3 runs (42 atoms, 3×3×3 k-mesh): from 7 s (bands at 11 k-points) to 10 s (bands at 30 k-points) on 16 vCPUs (AMD EPYC), summing to 25 s.", "r²SCAN+SOC single point with band energies (42 atoms, 3×3×3 k-mesh, with a search for the band edges over many further k-points): 14 s on 16 vCPUs (AMD EPYC).", "Together these used 13 vCPU-minutes."]}}